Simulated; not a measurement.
{"formula": "CsCdZnF6", "space_group": "Imma", "property": "band gap", "method": {"name": "HSE06, without phonons or spin–orbit coupling", "program": "dft", "known_error": "In our tests HSE06 and r²SCAN disagreed on which magnets are half-metals, as on Co₂MnSi and Co₂FeSi, and we have no test of one spin's gap against measurement."}, "notes": ["HSE06 exaggerates a metal's splitting of the spins, and can make a half-metal of one that really has no such gap, or no moments.", "The calculation keeps the crystal's symmetry, so it could miss a gap that needs orbitals or charges to order, or atoms to pair.", "The remaining notes are on the crystal's structure and ground state.", "Without a U, r²SCAN can turn an insulating oxide or halide with moments into a metal.", "r²SCAN can give a metal moments that are too large, or that the real one lacks, and can choose the wrong order."], "structure": {"cell": {"a": 7.63, "b": 7.676, "c": 10.411}, "sites": [["Cs", "4e", 0, 0.25, 0.601], ["Cd", "4a", 0, 0, 0], ["Zn", "4c", 0.25, 0.25, 0.25], ["F", "4e", 0, 0.25, 0.2834], ["F", "4e", 0, 0.25, 0.9033], ["F", "16j", 0.2257, 0.0721, 0.1205]], "relaxed_in": "r²SCAN", "starting_structure": "a calculated one from the Alexandria database"}, "values": {"band_gap_eV": 0.0, "gap_of_one_spin_eV": 6.62, "sizes_of_the_largest_moments_within_atomic_spheres_μB": {"Zn": 0.27, "F": 0.17}}, "ground_state": {"method": "r²SCAN", "program": "dft", "energy_above_hull_meV_per_atom": 22, "band_gap_eV": 0.0, "magnetic_order": "ferromagnetic"}, "notes_on_the_results": {"notes": ["The valence and conduction bands overlap, by at least 0.34 eV.", "It is a half-metal in HSE06: the majority spin has a gap of 6.62 eV, with the Fermi level about 0.6 eV above the gap's lower edge.", "In r²SCAN it is a half-metal too."]}, "run_times": {"this_property": ["HSE06 single point with band energies (18 atoms, 4×4×4 k-mesh, bands at 7 k-points, spin-polarised): 4.3 min on 16 vCPUs (Intel Xeon)."]}}